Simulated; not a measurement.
{"formula": "Hf7SiO16", "space_group": "P-1", "property": "elastic stiffness", "method": {"name": "r²SCAN, from the stresses under strains of about 1% with the atoms relaxed, at 0 K", "program": "dft", "known_error": "In our tests of r²SCAN on semiconductors and insulators without moments, the bulk modulus was typically 6% from the measured one (167 crystals), and the shear modulus 4%, mostly too high (57)."}, "notes": ["The constants are the independent ones, in Voigt's notation, with x along a and y in the plane of a and b.", "The first three moduli are a polycrystal's, as Hill's means of Reuss's and Voigt's bounds, and they give the sound speeds and the Debye temperature. The hydrostatic bulk modulus is a single crystal's, in the limit of zero pressure. The minimum conductivity is Cahill's estimate of what vibrations alone would carry in the same solid fully disordered, at high temperature, and isn't the crystal's.", "An elastically stable crystal can still have unstable vibrations.", "The values leave out spin–orbit coupling.", "The remaining notes are on the crystal's structure and ground state.", "The gap in r²SCAN is typically 20 to 30% too narrow, by our tests."], "values": {"bulk_modulus_GPa": 164, "shear_modulus_GPa": 79.0, "young_modulus_GPa": 204, "poisson_ratio": 0.29, "elastically_stable": true, "elastic_constants_GPa": {"C11": 338, "C12": 148, "C13": 146, "C22": 227, "C23": 82.9, "C33": 298, "C44": 62.8, "C55": 91.8, "C66": 120, "C14": -11.6, "C15": 8.8, "C16": 23.2, "C24": -37.0, "C25": 14.7, "C26": 0.0, "C34": -16.6, "C35": 8.5, "C36": 11.5, "C45": 24.5, "C46": 5.2, "C56": 5.6}, "density_g_per_cm3": 9.44, "hydrostatic_bulk_modulus_GPa": 148, "bulk_modulus_bounds_GPa": [148, 180], "shear_modulus_bounds_GPa": [70.6, 87.4], "universal_anisotropy_index": 1.4, "bulk_over_shear_modulus": 2.07, "young_moduli_along_x_y_z_GPa": [203, 138, 231], "linear_compressibilities_along_x_y_z_per_TPa": [0.38, 4.06, 2.32], "longitudinal_sound_speed_km_per_s": 5.34, "transverse_sound_speed_km_per_s": 2.89, "mean_sound_speed_km_per_s": 3.23, "debye_temperature_K": 429, "minimum_lattice_thermal_conductivity_W_per_m_K": 1.2}, "structure": {"cell": {"a": 6.778, "b": 7.879, "c": 10.13, "alpha": 91.28, "beta": 91.38, "gamma": 93.54}, "sites": [["Hf", "2i", -0.0001, 0.2681, 0.2424], ["Hf", "2i", 0.0047, 0.7237, 0.2646], ["Hf", "2i", 0.2452, 0.0355, 0.5164], ["Hf", "2i", 0.2501, 0.0372, 0.031], ["Hf", "2i", 0.255, 0.4814, 0.4837], ["Hf", "2i", 0.2563, 0.4997, 0.9712], ["Hf", "2i", 0.4882, 0.7804, 0.2237], ["Si", "2i", 0.4589, 0.7764, 0.7185], ["O", "2i", 0.0316, 0.9142, 0.8969], ["O", "2i", 0.0339, 0.9264, 0.3871], ["O", "2i", 0.0413, 0.4956, 0.6264], ["O", "2i", 0.0408, 0.4816, 0.1231], ["O", "2i", 0.1595, 0.2502, 0.4117], ["O", "2i", 0.2038, 0.2567, 0.895], ["O", "2i", 0.21, 0.8193, 0.1338], ["O", "2i", 0.2302, 0.8334, 0.6469], ["O", "2i", 0.2852, 0.6742, 0.3538], ["O", "2i", 0.2943, 0.254, 0.6405], ["O", "2i", 0.3035, 0.6758, 0.8326], ["O", "2i", 0.3225, 0.2264, 0.1828], ["O", "2i", 0.4518, 1.0078, 0.881], ["O", "2i", 0.4581, 0.0313, 0.3698], ["O", "2i", 0.4688, 0.5764, 0.1047], ["O", "2i", 0.4824, 0.6113, 0.6058]], "relaxed_in": "r²SCAN", "starting_structure": "a calculated one from the Open Quantum Materials Database"}, "ground_state": {"method": "r²SCAN", "program": "dft", "energy_above_hull_meV_per_atom": 97, "magnetic_order": "none"}, "run_times": {"this_property": ["r²SCAN relaxation in a fixed cell for the elastic constants, 13 runs (48 atoms, 36 k-points): from 44 s to 2.1 min (both of those: 6 steps) on 16 vCPUs, summing to 13 min."]}}